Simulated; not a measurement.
{"material": "amorphous La₁O₁.₀₉N₀.₂₇ on GaN", "family": "amorphous insulators on GaN and silicon carbide", "design": {"channel": "GaN", "host": "La", "guest": null, "share": 0.3, "nitrogen": 0.2}, "what": "one periodic stack of partly crystallised La₁O₁.₀₉N₀.₂₇ and GaN(0001), with two interfaces", "formula": "Ga120La41H18N133O51", "method": "Quenched from the melt with the learned potential PET-MAD, and partly relaxed in r²SCAN with the channel's inner planes held. The barriers use this stack's line-up, HSE06 edges for the channel, and dielectric-dependent PBE0 edges for the vibrating glass. The channel is two mirrored halves, whose backs are capped with hydrogen and face each other across a gap.", "check_against_measurements": {"summary": "Barriers for holes were compared with 18 photoemission values from three groups, mostly of simple oxides on GaN. A change of insulator within one group's values was 0.63 eV off, against 1.03 eV for predicting no change, but among the metal oxides alone it was hardly better than predicting no change. Barriers for electrons failed the same check (1.6 eV off, no better than no change), and oxynitrides, the interface's own dipole and the other properties are unchecked.", "properties": {"barrier for holes": {"bar": "missed, with an error in a change of 0.63 eV, where 0.5 was allowed and predicting no change gives 1.03", "least_change_taken_as_resolved": "0.65 eV"}}, "failed": {"barrier for electrons": "an error in a change of 1.63 eV, against a bar of 0.50 and 1.60 for predicting no change"}}, "known_limit": "Against 12 measured cases on GaN and SiC, ten of this method's conduction edges were within about 0.8 eV, as often high as low. MgO's was about 3 eV too low, and that of an oxide of Al and Ti 1.5 eV too high. So a change in the barrier for electrons between insulators was no better than predicting none.", "caveats": ["By our own rule, a cell is partly crystallised if its cations' strongest Bragg peak is over half a perfect crystal's. Glassy ones have 0.15 to 0.4 of it, and some lie between.", "The hybrid's gaps of these glasses can miss those of real films by about 2 eV either way. Silica's is 9.9 eV against a measured 8.9 (Afanas'ev and Stesmans, 2000), and MgO's barriers on GaN are 2.3 eV for holes and 0.1 for electrons, against a measured 1.2 and 2.8 (Supardan and colleagues, 2019)."], "against_photoemission": "This very pair wasn't compared. In the check's La₂O₃ on GaN, the barrier for holes is 0.97 eV below one group's measured value. Nitrogen moves the valence edge, and this design may miss by another amount.", "quench_ps": 13.8, "partly_crystallised": true, "strongest_bragg_peak_of_the_cations": 0.625, "barriers_ev": {"electrons": 1.209, "holes": -1.156}, "r2scan_gap_at_one_k_point_ev": 0.744, "largest_force_left_ev_angstrom": 0.101, "structure_from_learned_potential": {"lattice_angstrom": [[9.567, 5.524, 0.0], [-9.567, 5.524, 0.0], [0.0, 0.0, 49.683]], "sites_fractional": [["Ga", 0.0, 0.4993, 0.5659], ["Ga", 0.1444, 0.8268, 0.5631], ["Ga", 0.0019, 0.0064, 0.5557], ["Ga", 0.1664, 0.3332, 0.5673], ["Ga", 0.3333, 0.6678, 0.557], ["Ga", 0.3354, 0.1637, 0.5659], ["Ga", 0.5084, 0.5118, 0.5656], ["Ga", 0.6755, 0.8358, 0.5681], ["Ga", 0.4908, 0.9916, 0.566], ["Ga", 0.6672, 0.3438, 0.5652], ["Ga", 0.8568, 0.6869, 0.564], ["Ga", 0.8291, 0.174, 0.5647], ["N", 0.165, 0.6675, 0.5518], ["N", 0.3244, 0.9915, 0.5524], ["N", 0.1725, 0.1722, 0.5521], ["N", 0.3329, 0.4995, 0.5521], ["N", 0.506, 0.8328, 0.5526], ["N", 0.4974, 0.3373, 0.5527], ["N", 0.6794, 0.6746, 0.5528], ["N", 0.8329, 0.0066, 0.5522], ["N", 0.6572, 0.1671, 0.553], ["N", 0.8379, 0.5069, 0.5522], ["N", 0.0003, 0.8446, 0.5456], ["N", 0.0018, 0.3348, 0.5524], ["Ga", 0.1644, 0.6663, 0.5115], ["Ga", 0.3322, 0.9991, 0.5128], ["Ga", 0.1701, 0.1697, 0.5118], ["Ga", 0.3333, 0.4975, 0.512], ["Ga", 0.5032, 0.8356, 0.5121], ["Ga", 0.5001, 0.3339, 0.513], ["Ga", 0.669, 0.6681, 0.5131], ["Ga", 0.8309, 0.0004, 0.5118], ["Ga", 0.665, 0.1672, 0.513], ["Ga", 0.8336, 0.5006, 0.5127], ["Ga", 0.9995, 0.8328, 0.5084], ["Ga", 0.0007, 0.3337, 0.5129], ["N", 0.0, 0.5, 0.4996], ["N", 0.1667, 0.8333, 0.4996], ["N", 0.0, 0.0, 0.4996], ["N", 0.1667, 0.3333, 0.4996], ["N", 0.3333, 0.6667, 0.4996], ["N", 0.3333, 0.1667, 0.4996], ["N", 0.5, 0.5, 0.4996], ["N", 0.6667, 0.8333, 0.4996], ["N", 0.5, 0.0, 0.4996], ["N", 0.6667, 0.3333, 0.4996], ["N", 0.8333, 0.6667, 0.4996], ["N", 0.8333, 0.1667, 0.4996], ["Ga", 0.0, 0.5, 0.4602], ["Ga", 0.1667, 0.8333, 0.4602], ["Ga", 0.0, 0.0, 0.4602], ["Ga", 0.1667, 0.3333, 0.4602], ["Ga", 0.3333, 0.6667, 0.4602], ["Ga", 0.3333, 0.1667, 0.4602], ["Ga", 0.5, 0.5, 0.4602], ["Ga", 0.6667, 0.8333, 0.4602], ["Ga", 0.5, 0.0, 0.4602], ["Ga", 0.6667, 0.3333, 0.4602], ["Ga", 0.8333, 0.6667, 0.4602], ["Ga", 0.8333, 0.1667, 0.4602], ["N", 0.1667, 0.6667, 0.4473], ["N", 0.3333, 1.0, 0.4473], ["N", 0.1667, 0.1667, 0.4473], ["N", 0.3333, 0.5, 0.4473], ["N", 0.5, 0.8333, 0.4473], ["N", 0.5, 0.3333, 0.4473], ["N", 0.6667, 0.6667, 0.4473], ["N", 0.8333, 1.0, 0.4473], ["N", 0.6667, 0.1667, 0.4473], ["N", 0.8333, 0.5, 0.4473], ["N", 0.0, 0.8333, 0.4473], ["N", 1.0, 0.3333, 0.4473], ["Ga", 0.1667, 0.6667, 0.4079], ["Ga", 0.3333, 1.0, 0.4079], ["Ga", 0.1667, 0.1667, 0.4079], ["Ga", 0.3333, 0.5, 0.4079], ["Ga", 0.5, 0.8333, 0.4079], ["Ga", 0.5, 0.3333, 0.4079], ["Ga", 0.6667, 0.6667, 0.4079], ["Ga", 0.8333, 1.0, 0.4079], ["Ga", 0.6667, 0.1667, 0.4079], ["Ga", 0.8333, 0.5, 0.4079], ["Ga", 0.0, 0.8333, 0.4079], ["Ga", 1.0, 0.3333, 0.4079], ["N", 0.0, 0.5, 0.395], ["N", 0.1667, 0.8333, 0.395], ["N", 0.0, 0.0, 0.395], ["N", 0.1667, 0.3333, 0.395], ["N", 0.3333, 0.6667, 0.395], ["N", 0.3333, 0.1667, 0.395], ["N", 0.5, 0.5, 0.395], ["N", 0.6667, 0.8333, 0.395], ["N", 0.5, 0.0, 0.395], ["N", 0.6667, 0.3333, 0.395], ["N", 0.8333, 0.6667, 0.395], ["N", 0.8333, 0.1667, 0.395], ["Ga", 0.0, 0.5, 0.3556], ["Ga", 0.1667, 0.8333, 0.3556], ["Ga", 0.0, 0.0, 0.3556], ["Ga", 0.1667, 0.3333, 0.3556], ["Ga", 0.3333, 0.6667, 0.3556], ["Ga", 0.3333, 0.1667, 0.3556], ["Ga", 0.5, 0.5, 0.3556], ["Ga", 0.6667, 0.8333, 0.3556], ["Ga", 0.5, 0.0, 0.3556], ["Ga", 0.6667, 0.3333, 0.3556], ["Ga", 0.8333, 0.6667, 0.3556], ["Ga", 0.8333, 0.1667, 0.3556], ["N", 0.1667, 0.6667, 0.3427], ["N", 0.3333, 1.0, 0.3427], ["N", 0.1667, 0.1667, 0.3427], ["N", 0.3333, 0.5, 0.3427], ["N", 0.5, 0.8333, 0.3427], ["N", 0.5, 0.3333, 0.3427], ["N", 0.6667, 0.6667, 0.3427], ["N", 0.8333, 1.0, 0.3427], ["N", 0.6667, 0.1667, 0.3427], ["N", 0.8333, 0.5, 0.3427], ["N", 0.0, 0.8333, 0.3427], ["N", 1.0, 0.3333, 0.3427], ["H", 0.3333, 1.0, 0.3222], ["H", 0.1667, 0.1667, 0.3222], ["H", 0.3333, 0.5, 0.3222], ["H", 0.5, 0.8333, 0.3222], ["H", 0.6667, 0.6667, 0.3222], ["H", 0.6667, 0.1667, 0.3222], ["H", 0.8333, 0.5, 0.3222], ["H", 0.0, 0.8333, 0.3222], ["H", 1.0, 0.3333, 0.3222], ["Ga", 0.998, 0.4901, 0.0083], ["Ga", 0.1835, 0.8287, 0.0001], ["Ga", 0.0118, 0.995, 0.9975], ["Ga", 0.1776, 0.3363, 0.9949], ["Ga", 0.3332, 0.6805, 0.0005], ["Ga", 0.3455, 0.1613, 0.9996], ["Ga", 0.5058, 0.4958, 0.9972], ["Ga", 0.6608, 0.8265, 0.9991], ["Ga", 0.4774, 0.9738, 0.0006], ["Ga", 0.6672, 0.3235, 0.9983], ["Ga", 0.8391, 0.6676, 0.0077], ["Ga", 0.8298, 0.1544, 0.9977], ["N", 0.1602, 0.6555, 0.0156], ["N", 0.331, 0.9968, 0.0158], ["N", 0.1761, 0.1695, 0.0108], ["N", 0.3405, 0.5077, 0.01], ["N", 0.5046, 0.8293, 0.0155], ["N", 0.5069, 0.3335, 0.0121], ["N", 0.669, 0.6631, 0.0123], ["N", 0.8375, 0.9914, 0.011], ["N", 0.6587, 0.1516, 0.0107], ["N", 0.8313, 0.494, 0.0131], ["N", 0.0115, 0.8285, 0.013], ["N", 0.9999, 0.3231, 0.0113], ["Ga", 0.1678, 0.6676, 0.0543], ["Ga", 0.3336, 0.0007, 0.0537], ["Ga", 0.1685, 0.1675, 0.0508], ["Ga", 0.3341, 0.501, 0.0507], ["Ga", 0.501, 0.8335, 0.0535], ["Ga", 0.5004, 0.3334, 0.0517], ["Ga", 0.664, 0.6663, 0.0526], ["Ga", 0.8339, 0.9983, 0.051], ["Ga", 0.6652, 0.1636, 0.0512], ["Ga", 0.8313, 0.4977, 0.054], ["Ga", 0.0041, 0.836, 0.0529], ["Ga", 0.0006, 0.3286, 0.0524], ["N", 0.0, 0.5, 0.0652], ["N", 0.1667, 0.8333, 0.0652], ["N", 0.0, 0.0, 0.0652], ["N", 0.1667, 0.3333, 0.0652], ["N", 0.3333, 0.6667, 0.0652], ["N", 0.3333, 0.1667, 0.0652], ["N", 0.5, 0.5, 0.0652], ["N", 0.6667, 0.8333, 0.0652], ["N", 0.5, 0.0, 0.0652], ["N", 0.6667, 0.3333, 0.0652], ["N", 0.8333, 0.6667, 0.0652], ["N", 0.8333, 0.1667, 0.0652], ["Ga", 0.0, 0.5, 0.1045], ["Ga", 0.1667, 0.8333, 0.1045], ["Ga", 0.0, 0.0, 0.1045], ["Ga", 0.1667, 0.3333, 0.1045], ["Ga", 0.3333, 0.6667, 0.1045], ["Ga", 0.3333, 0.1667, 0.1045], ["Ga", 0.5, 0.5, 0.1045], ["Ga", 0.6667, 0.8333, 0.1045], ["Ga", 0.5, 0.0, 0.1045], ["Ga", 0.6667, 0.3333, 0.1045], ["Ga", 0.8333, 0.6667, 0.1045], ["Ga", 0.8333, 0.1667, 0.1045], ["N", 0.1667, 0.6667, 0.1174], ["N", 0.3333, 1.0, 0.1174], ["N", 0.1667, 0.1667, 0.1174], ["N", 0.3333, 0.5, 0.1174], ["N", 0.5, 0.8333, 0.1174], ["N", 0.5, 0.3333, 0.1174], ["N", 0.6667, 0.6667, 0.1174], ["N", 0.8333, 1.0, 0.1174], ["N", 0.6667, 0.1667, 0.1174], ["N", 0.8333, 0.5, 0.1174], ["N", 0.0, 0.8333, 0.1174], ["N", 1.0, 0.3333, 0.1174], ["Ga", 0.1667, 0.6667, 0.1568], ["Ga", 0.3333, 1.0, 0.1568], ["Ga", 0.1667, 0.1667, 0.1568], ["Ga", 0.3333, 0.5, 0.1568], ["Ga", 0.5, 0.8333, 0.1568], ["Ga", 0.5, 0.3333, 0.1568], ["Ga", 0.6667, 0.6667, 0.1568], ["Ga", 0.8333, 1.0, 0.1568], ["Ga", 0.6667, 0.1667, 0.1568], ["Ga", 0.8333, 0.5, 0.1568], ["Ga", 0.0, 0.8333, 0.1568], ["Ga", 1.0, 0.3333, 0.1568], ["N", 0.0, 0.5, 0.1697], ["N", 0.1667, 0.8333, 0.1697], ["N", 0.0, 0.0, 0.1697], ["N", 0.1667, 0.3333, 0.1697], ["N", 0.3333, 0.6667, 0.1697], ["N", 0.3333, 0.1667, 0.1697], ["N", 0.5, 0.5, 0.1697], ["N", 0.6667, 0.8333, 0.1697], ["N", 0.5, 0.0, 0.1697], ["N", 0.6667, 0.3333, 0.1697], ["N", 0.8333, 0.6667, 0.1697], ["N", 0.8333, 0.1667, 0.1697], ["Ga", 0.0, 0.5, 0.2091], ["Ga", 0.1667, 0.8333, 0.2091], ["Ga", 0.0, 0.0, 0.2091], ["Ga", 0.1667, 0.3333, 0.2091], ["Ga", 0.3333, 0.6667, 0.2091], ["Ga", 0.3333, 0.1667, 0.2091], ["Ga", 0.5, 0.5, 0.2091], ["Ga", 0.6667, 0.8333, 0.2091], ["Ga", 0.5, 0.0, 0.2091], ["Ga", 0.6667, 0.3333, 0.2091], ["Ga", 0.8333, 0.6667, 0.2091], ["Ga", 0.8333, 0.1667, 0.2091], ["N", 0.1667, 0.6667, 0.222], ["N", 0.3333, 1.0, 0.222], ["N", 0.1667, 0.1667, 0.222], ["N", 0.3333, 0.5, 0.222], ["N", 0.5, 0.8333, 0.222], ["N", 0.5, 0.3333, 0.222], ["N", 0.6667, 0.6667, 0.222], ["N", 0.8333, 1.0, 0.222], ["N", 0.6667, 0.1667, 0.222], ["N", 0.8333, 0.5, 0.222], ["N", 0.0, 0.8333, 0.222], ["N", 1.0, 0.3333, 0.222], ["H", 0.3333, 1.0, 0.2425], ["H", 0.1667, 0.1667, 0.2425], ["H", 0.3333, 0.5, 0.2425], ["H", 0.5, 0.8333, 0.2425], ["H", 0.6667, 0.6667, 0.2425], ["H", 0.6667, 0.1667, 0.2425], ["H", 0.8333, 0.5, 0.2425], ["H", 0.0, 0.8333, 0.2425], ["H", 1.0, 0.3333, 0.2425], ["O", 0.1498, 0.957, 0.7825], ["La", 0.9492, 0.6904, 0.7567], ["O", 0.8705, 0.8462, 0.7649], ["O", 0.3996, 0.9121, 0.912], ["La", 0.4965, 0.7517, 0.6344], ["N", 0.3524, 0.5055, 0.6507], ["La", 0.226, 0.9047, 0.6219], ["La", 0.831, 0.9398, 0.9399], ["O", 0.4599, 0.6016, 0.7475], ["O", 0.3181, 0.2075, 0.8592], ["N", 0.5742, 0.0102, 0.7605], ["La", 0.8798, 0.0648, 0.6278], ["N", 0.7236, 0.4969, 0.8611], ["N", 0.772, 0.2533, 0.8196], ["N", 0.0306, 0.9653, 0.9611], ["O", 0.4625, 0.9542, 0.6026], ["La", 0.1777, 0.7731, 0.9296], ["La", 0.3356, 0.9834, 0.8725], ["La", 0.9639, 0.9199, 0.6925], ["La", 0.4757, 0.3871, 0.755], ["N", 0.1557, 0.936, 0.6629], ["O", 0.8308, 0.1473, 0.9607], ["O", 0.6135, 0.8042, 0.9627], ["N", 0.1307, 0.1496, 0.7046], ["La", 0.009, 0.3255, 0.9331], ["O", 0.0832, 0.9022, 0.8446], ["La", 0.0929, 0.0883, 0.7519], ["La", 0.7482, 0.232, 0.8735], ["O", 0.2478, 0.307, 0.7728], ["O", 0.1802, 0.5097, 0.7137], ["La", 0.0615, 0.0947, 0.8704], ["La", 0.2848, 0.1459, 0.8119], ["O", 0.7514, 0.2454, 0.707], ["La", 0.3323, 0.1362, 0.6933], ["La", 0.6312, 0.8509, 0.8828], ["O", 0.7472, 0.7414, 0.9093], ["O", 0.3404, 0.1426, 0.6026], ["O", 0.1747, 0.7016, 0.7688], ["O", 0.3938, 0.1347, 0.9647], ["N", 0.5869, 0.2688, 0.9053], ["La", 0.6112, 0.1622, 0.6254], ["La", 0.3288, 0.938, 0.7526], ["O", 0.5303, 0.4992, 0.9598], ["O", 0.5466, 0.762, 0.6803], ["La", 0.5889, 0.0133, 0.8119], ["O", 0.1886, 0.5637, 0.9192], ["O", 0.6899, 0.8782, 0.8021], ["La", 0.6634, 0.8435, 0.7558], ["La", 0.4003, 0.544, 0.6971], ["O", 0.2623, 0.7282, 0.6429], ["La", 0.4023, 0.3568, 0.6267], ["O", 0.6734, 0.0161, 0.6493], ["O", 0.512, 0.549, 0.6014], ["N", 0.1993, 0.3604, 0.9571], ["La", 0.211, 0.5453, 0.8718], ["La", 0.0066, 0.3075, 0.8154], ["La", 0.5708, 0.101, 0.9388], ["O", 0.0531, 0.1263, 0.8208], ["La", 0.4014, 0.5937, 0.9406], ["O", 0.0069, 0.3151, 0.8668], ["La", 0.8995, 0.8807, 0.8134], ["O", 0.5405, 0.2664, 0.6588], ["O", 0.3441, 0.1482, 0.7412], ["O", 0.9398, 0.6155, 0.9177], ["O", 0.8144, 0.1796, 0.6015], ["O", 0.3605, 0.9756, 0.8201], ["La", 0.9926, 0.2604, 0.704], ["La", 0.8632, 0.5741, 0.6224], ["O", 0.036, 0.1509, 0.9144], ["O", 0.577, 0.0065, 0.8593], ["O", 0.0025, 0.5017, 0.6028], ["O", 0.1878, 0.7345, 0.8671], ["La", 0.1527, 0.7546, 0.8179], ["O", 0.1711, 0.3186, 0.604], ["N", 0.0097, 0.7675, 0.5942], ["O", 0.835, 0.9009, 0.861], ["O", 0.742, 0.4566, 0.7445], ["O", 0.1737, 0.5405, 0.8208], ["O", 0.4333, 0.5811, 0.8911], ["O", 0.6743, 0.3736, 0.6022], ["La", 0.7101, 0.4173, 0.6939], ["O", 0.3778, 0.938, 0.7049], ["N", 0.0683, 0.8365, 0.7204], ["O", 0.9153, 0.6652, 0.8047], ["La", 0.1657, 0.748, 0.6875], ["O", 0.7284, 0.0584, 0.907], ["La", 0.2164, 0.1414, 0.9395], ["La", 0.6204, 0.9895, 0.6966], ["La", 0.7122, 0.4907, 0.9335], ["O", 0.51, 0.3203, 0.7979], ["O", 0.707, 0.859, 0.6044], ["La", 0.9114, 0.7269, 0.8797], ["La", 0.2173, 0.5144, 0.7616], ["O", 0.9834, 0.3126, 0.7624], ["O", 0.9782, 0.2487, 0.6574], ["O", 0.4956, 0.3969, 0.7059], ["O", 0.717, 0.3391, 0.9625], ["O", 0.1534, 0.9583, 0.9026], ["N", 0.8212, 0.0133, 0.7182], ["La", 0.5052, 0.4024, 0.8787], ["La", 0.7532, 0.2448, 0.755], ["N", 0.3223, 0.8168, 0.9739], ["La", 0.1313, 0.4588, 0.6361], ["La", 0.7292, 0.4435, 0.8165], ["O", 0.9121, 0.5585, 0.6659]]}, "structure_after_r2scan": {"lattice_angstrom": [[9.567, 5.524, 0.0], [-9.567, 5.524, 0.0], [0.0, 0.0, 49.683]], "sites_fractional": [["Ga", 0.9977, 0.5002, 0.5662], ["Ga", 0.1428, 0.828, 0.5637], ["Ga", 0.0007, 0.0029, 0.5581], ["Ga", 0.1638, 0.3337, 0.5678], ["Ga", 0.3326, 0.6687, 0.5579], ["Ga", 0.3362, 0.1662, 0.5665], ["Ga", 0.5073, 0.5114, 0.5661], ["Ga", 0.6729, 0.8365, 0.569], ["Ga", 0.4875, 0.991, 0.5666], ["Ga", 0.667, 0.3452, 0.565], ["Ga", 0.855, 0.6884, 0.5639], ["Ga", 0.8265, 0.174, 0.5656], ["N", 0.1641, 0.6688, 0.5521], ["N", 0.323, 0.9933, 0.5525], ["N", 0.1703, 0.1715, 0.5528], ["N", 0.3316, 0.5001, 0.5522], ["N", 0.5047, 0.834, 0.5525], ["N", 0.497, 0.3385, 0.5523], ["N", 0.6773, 0.6759, 0.5529], ["N", 0.8329, 0.007, 0.5529], ["N", 0.6552, 0.167, 0.5529], ["N", 0.8372, 0.5085, 0.5518], ["N", 0.0, 0.8448, 0.5452], ["N", 0.9993, 0.3353, 0.5526], ["Ga", 0.1642, 0.6665, 0.5121], ["Ga", 0.3319, 0.9993, 0.5133], ["Ga", 0.1691, 0.1687, 0.5126], ["Ga", 0.3331, 0.4977, 0.5125], ["Ga", 0.5032, 0.8358, 0.5125], ["Ga", 0.4998, 0.334, 0.5132], ["Ga", 0.6688, 0.6684, 0.5135], ["Ga", 0.8316, 0.0006, 0.5127], ["Ga", 0.6645, 0.1669, 0.5134], ["Ga", 0.8337, 0.5009, 0.5128], ["Ga", 0.9996, 0.8333, 0.5085], ["Ga", 0.0002, 0.3336, 0.5134], ["N", 0.0, 0.5, 0.4996], ["N", 0.1667, 0.8333, 0.4996], ["N", 0.0, 0.0, 0.4996], ["N", 0.1667, 0.3333, 0.4996], ["N", 0.3333, 0.6667, 0.4996], ["N", 0.3333, 0.1667, 0.4996], ["N", 0.5, 0.5, 0.4996], ["N", 0.6667, 0.8333, 0.4996], ["N", 0.5, 0.0, 0.4996], ["N", 0.6667, 0.3333, 0.4996], ["N", 0.8333, 0.6667, 0.4996], ["N", 0.8333, 0.1667, 0.4996], ["Ga", 0.0, 0.5, 0.4602], ["Ga", 0.1667, 0.8333, 0.4602], ["Ga", 0.0, 0.0, 0.4602], ["Ga", 0.1667, 0.3333, 0.4602], ["Ga", 0.3333, 0.6667, 0.4602], ["Ga", 0.3333, 0.1667, 0.4602], ["Ga", 0.5, 0.5, 0.4602], ["Ga", 0.6667, 0.8333, 0.4602], ["Ga", 0.5, 0.0, 0.4602], ["Ga", 0.6667, 0.3333, 0.4602], ["Ga", 0.8333, 0.6667, 0.4602], ["Ga", 0.8333, 0.1667, 0.4602], ["N", 0.1667, 0.6667, 0.4473], ["N", 0.3333, 1.0, 0.4473], ["N", 0.1667, 0.1667, 0.4473], ["N", 0.3333, 0.5, 0.4473], ["N", 0.5, 0.8333, 0.4473], ["N", 0.5, 0.3333, 0.4473], ["N", 0.6667, 0.6667, 0.4473], ["N", 0.8333, 1.0, 0.4473], ["N", 0.6667, 0.1667, 0.4473], ["N", 0.8333, 0.5, 0.4473], ["N", 0.0, 0.8333, 0.4473], ["N", 1.0, 0.3333, 0.4473], ["Ga", 0.1667, 0.6667, 0.4079], ["Ga", 0.3333, 1.0, 0.4079], ["Ga", 0.1667, 0.1667, 0.4079], ["Ga", 0.3333, 0.5, 0.4079], ["Ga", 0.5, 0.8333, 0.4079], ["Ga", 0.5, 0.3333, 0.4079], ["Ga", 0.6667, 0.6667, 0.4079], ["Ga", 0.8333, 1.0, 0.4079], ["Ga", 0.6667, 0.1667, 0.4079], ["Ga", 0.8333, 0.5, 0.4079], ["Ga", 0.0, 0.8333, 0.4079], ["Ga", 1.0, 0.3333, 0.4079], ["N", 0.0, 0.5, 0.395], ["N", 0.1667, 0.8333, 0.395], ["N", 0.0, 0.0, 0.395], ["N", 0.1667, 0.3333, 0.395], ["N", 0.3333, 0.6667, 0.395], ["N", 0.3333, 0.1667, 0.395], ["N", 0.5, 0.5, 0.395], ["N", 0.6667, 0.8333, 0.395], ["N", 0.5, 0.0, 0.395], ["N", 0.6667, 0.3333, 0.395], ["N", 0.8333, 0.6667, 0.395], ["N", 0.8333, 0.1667, 0.395], ["Ga", 0.0, 0.5, 0.3556], ["Ga", 0.1667, 0.8333, 0.3556], ["Ga", 0.0, 0.0, 0.3556], ["Ga", 0.1667, 0.3333, 0.3556], ["Ga", 0.3333, 0.6667, 0.3556], ["Ga", 0.3333, 0.1667, 0.3556], ["Ga", 0.5, 0.5, 0.3556], ["Ga", 0.6667, 0.8333, 0.3556], ["Ga", 0.5, 0.0, 0.3556], ["Ga", 0.6667, 0.3333, 0.3556], ["Ga", 0.8333, 0.6667, 0.3556], ["Ga", 0.8333, 0.1667, 0.3556], ["N", 0.1667, 0.6667, 0.3427], ["N", 0.3333, 1.0, 0.3427], ["N", 0.1667, 0.1667, 0.3427], ["N", 0.3333, 0.5, 0.3427], ["N", 0.5, 0.8333, 0.3427], ["N", 0.5, 0.3333, 0.3427], ["N", 0.6667, 0.6667, 0.3427], ["N", 0.8333, 1.0, 0.3427], ["N", 0.6667, 0.1667, 0.3427], ["N", 0.8333, 0.5, 0.3427], ["N", 0.0, 0.8333, 0.3427], ["N", 1.0, 0.3333, 0.3427], ["H", 0.3333, 1.0, 0.3222], ["H", 0.1667, 0.1667, 0.3222], ["H", 0.3333, 0.5, 0.3222], ["H", 0.5, 0.8333, 0.3222], ["H", 0.6667, 0.6667, 0.3222], ["H", 0.6667, 0.1667, 0.3222], ["H", 0.8333, 0.5, 0.3222], ["H", 0.0, 0.8333, 0.3222], ["H", 1.0, 0.3333, 0.3222], ["Ga", 0.9959, 0.4901, 0.0078], ["Ga", 0.1822, 0.8296, 0.9996], ["Ga", 0.0081, 0.9954, 0.9977], ["Ga", 0.1757, 0.3373, 0.995], ["Ga", 0.3317, 0.6807, 0.0002], ["Ga", 0.3441, 0.1617, 0.0001], ["Ga", 0.5031, 0.4968, 0.9974], ["Ga", 0.6604, 0.8285, 0.9989], ["Ga", 0.4745, 0.9729, 0.9997], ["Ga", 0.6654, 0.3243, 0.998], ["Ga", 0.8385, 0.6693, 0.0071], ["Ga", 0.8277, 0.154, 0.9978], ["N", 0.1583, 0.6556, 0.0154], ["N", 0.33, 0.9965, 0.0159], ["N", 0.1749, 0.1696, 0.0111], ["N", 0.3388, 0.5081, 0.0106], ["N", 0.5032, 0.8297, 0.0154], ["N", 0.5059, 0.3346, 0.0124], ["N", 0.6684, 0.6645, 0.0125], ["N", 0.8355, 0.992, 0.0118], ["N", 0.657, 0.1522, 0.0107], ["N", 0.8301, 0.4953, 0.0134], ["N", 0.0109, 0.8295, 0.0132], ["N", 0.9978, 0.3233, 0.0117], ["Ga", 0.1675, 0.6675, 0.0538], ["Ga", 0.3336, 0.0005, 0.0535], ["Ga", 0.1684, 0.1676, 0.0506], ["Ga", 0.3339, 0.5013, 0.0505], ["Ga", 0.5009, 0.8338, 0.0531], ["Ga", 0.5005, 0.3336, 0.0515], ["Ga", 0.664, 0.6666, 0.0523], ["Ga", 0.8335, 0.9984, 0.051], ["Ga", 0.6645, 0.1632, 0.0507], ["Ga", 0.8311, 0.498, 0.0536], ["Ga", 0.0041, 0.8359, 0.0525], ["Ga", 0.0004, 0.3286, 0.052], ["N", 0.0, 0.5, 0.0652], ["N", 0.1667, 0.8333, 0.0652], ["N", 0.0, 0.0, 0.0652], ["N", 0.1667, 0.3333, 0.0652], ["N", 0.3333, 0.6667, 0.0652], ["N", 0.3333, 0.1667, 0.0652], ["N", 0.5, 0.5, 0.0652], ["N", 0.6667, 0.8333, 0.0652], ["N", 0.5, 0.0, 0.0652], ["N", 0.6667, 0.3333, 0.0652], ["N", 0.8333, 0.6667, 0.0652], ["N", 0.8333, 0.1667, 0.0652], ["Ga", 0.0, 0.5, 0.1045], ["Ga", 0.1667, 0.8333, 0.1045], ["Ga", 0.0, 0.0, 0.1045], ["Ga", 0.1667, 0.3333, 0.1045], ["Ga", 0.3333, 0.6667, 0.1045], ["Ga", 0.3333, 0.1667, 0.1045], ["Ga", 0.5, 0.5, 0.1045], ["Ga", 0.6667, 0.8333, 0.1045], ["Ga", 0.5, 0.0, 0.1045], ["Ga", 0.6667, 0.3333, 0.1045], ["Ga", 0.8333, 0.6667, 0.1045], ["Ga", 0.8333, 0.1667, 0.1045], ["N", 0.1667, 0.6667, 0.1174], ["N", 0.3333, 1.0, 0.1174], ["N", 0.1667, 0.1667, 0.1174], ["N", 0.3333, 0.5, 0.1174], ["N", 0.5, 0.8333, 0.1174], ["N", 0.5, 0.3333, 0.1174], ["N", 0.6667, 0.6667, 0.1174], ["N", 0.8333, 1.0, 0.1174], ["N", 0.6667, 0.1667, 0.1174], ["N", 0.8333, 0.5, 0.1174], ["N", 0.0, 0.8333, 0.1174], ["N", 1.0, 0.3333, 0.1174], ["Ga", 0.1667, 0.6667, 0.1568], ["Ga", 0.3333, 1.0, 0.1568], ["Ga", 0.1667, 0.1667, 0.1568], ["Ga", 0.3333, 0.5, 0.1568], ["Ga", 0.5, 0.8333, 0.1568], ["Ga", 0.5, 0.3333, 0.1568], ["Ga", 0.6667, 0.6667, 0.1568], ["Ga", 0.8333, 1.0, 0.1568], ["Ga", 0.6667, 0.1667, 0.1568], ["Ga", 0.8333, 0.5, 0.1568], ["Ga", 0.0, 0.8333, 0.1568], ["Ga", 1.0, 0.3333, 0.1568], ["N", 0.0, 0.5, 0.1697], ["N", 0.1667, 0.8333, 0.1697], ["N", 0.0, 0.0, 0.1697], ["N", 0.1667, 0.3333, 0.1697], ["N", 0.3333, 0.6667, 0.1697], ["N", 0.3333, 0.1667, 0.1697], ["N", 0.5, 0.5, 0.1697], ["N", 0.6667, 0.8333, 0.1697], ["N", 0.5, 0.0, 0.1697], ["N", 0.6667, 0.3333, 0.1697], ["N", 0.8333, 0.6667, 0.1697], ["N", 0.8333, 0.1667, 0.1697], ["Ga", 0.0, 0.5, 0.2091], ["Ga", 0.1667, 0.8333, 0.2091], ["Ga", 0.0, 0.0, 0.2091], ["Ga", 0.1667, 0.3333, 0.2091], ["Ga", 0.3333, 0.6667, 0.2091], ["Ga", 0.3333, 0.1667, 0.2091], ["Ga", 0.5, 0.5, 0.2091], ["Ga", 0.6667, 0.8333, 0.2091], ["Ga", 0.5, 0.0, 0.2091], ["Ga", 0.6667, 0.3333, 0.2091], ["Ga", 0.8333, 0.6667, 0.2091], ["Ga", 0.8333, 0.1667, 0.2091], ["N", 0.1667, 0.6667, 0.222], ["N", 0.3333, 1.0, 0.222], ["N", 0.1667, 0.1667, 0.222], ["N", 0.3333, 0.5, 0.222], ["N", 0.5, 0.8333, 0.222], ["N", 0.5, 0.3333, 0.222], ["N", 0.6667, 0.6667, 0.222], ["N", 0.8333, 1.0, 0.222], ["N", 0.6667, 0.1667, 0.222], ["N", 0.8333, 0.5, 0.222], ["N", 0.0, 0.8333, 0.222], ["N", 1.0, 0.3333, 0.222], ["H", 0.3333, 1.0, 0.2425], ["H", 0.1667, 0.1667, 0.2425], ["H", 0.3333, 0.5, 0.2425], ["H", 0.5, 0.8333, 0.2425], ["H", 0.6667, 0.6667, 0.2425], ["H", 0.6667, 0.1667, 0.2425], ["H", 0.8333, 0.5, 0.2425], ["H", 0.0, 0.8333, 0.2425], ["H", 1.0, 0.3333, 0.2425], ["O", 0.1373, 0.9653, 0.7833], ["La", 0.937, 0.7103, 0.7581], ["O", 0.8582, 0.8673, 0.7675], ["O", 0.4184, 0.9075, 0.9101], ["La", 0.4838, 0.7645, 0.6354], ["N", 0.3426, 0.5172, 0.651], ["La", 0.2117, 0.9114, 0.6234], ["La", 0.8285, 0.9377, 0.938], ["O", 0.4447, 0.6165, 0.7477], ["O", 0.311, 0.2185, 0.8601], ["N", 0.5623, 0.0228, 0.762], ["La", 0.8626, 0.0707, 0.6302], ["N", 0.7259, 0.4995, 0.8615], ["N", 0.7698, 0.2725, 0.8198], ["N", 0.0197, 0.9619, 0.9615], ["O", 0.4526, 0.9509, 0.6027], ["La", 0.1829, 0.7756, 0.928], ["La", 0.3343, 0.0009, 0.873], ["La", 0.9522, 0.9377, 0.6926], ["La", 0.4615, 0.4017, 0.7562], ["N", 0.1447, 0.9516, 0.6629], ["O", 0.8284, 0.1444, 0.9612], ["O", 0.6159, 0.8101, 0.9628], ["N", 0.1178, 0.1626, 0.7059], ["La", 0.0017, 0.3249, 0.9329], ["O", 0.0742, 0.9181, 0.8467], ["La", 0.0777, 0.101, 0.7535], ["La", 0.7532, 0.2649, 0.8725], ["O", 0.2325, 0.3229, 0.7747], ["O", 0.1681, 0.5296, 0.713], ["La", 0.0528, 0.1102, 0.8702], ["La", 0.2731, 0.1576, 0.8126], ["O", 0.7366, 0.2608, 0.7081], ["La", 0.3194, 0.15, 0.6949], ["La", 0.6131, 0.8808, 0.884], ["O", 0.7382, 0.7192, 0.9126], ["O", 0.3474, 0.1523, 0.6031], ["O", 0.1591, 0.7142, 0.7699], ["O", 0.3902, 0.1348, 0.9655], ["N", 0.5753, 0.2773, 0.9056], ["La", 0.5922, 0.1684, 0.6252], ["La", 0.3184, 0.9513, 0.7536], ["O", 0.5264, 0.5018, 0.9607], ["O", 0.5369, 0.7767, 0.6808], ["La", 0.5801, 0.0321, 0.8126], ["O", 0.1858, 0.5644, 0.9196], ["O", 0.6675, 0.8845, 0.8045], ["La", 0.6504, 0.8587, 0.7569], ["La", 0.389, 0.56, 0.6977], ["O", 0.2459, 0.7362, 0.644], ["La", 0.3899, 0.3635, 0.6283], ["O", 0.6552, 0.0255, 0.6497], ["O", 0.5116, 0.5474, 0.6016], ["N", 0.1944, 0.3631, 0.9577], ["La", 0.2062, 0.5562, 0.8714], ["La", 0.0032, 0.3216, 0.8141], ["La", 0.5734, 0.1137, 0.9375], ["O", 0.0366, 0.1334, 0.8211], ["La", 0.4019, 0.5993, 0.9392], ["O", 0.008, 0.3255, 0.8673], ["La", 0.878, 0.8888, 0.8158], ["O", 0.5308, 0.278, 0.659], ["O", 0.3343, 0.1639, 0.7431], ["O", 0.9422, 0.6204, 0.9185], ["O", 0.8057, 0.185, 0.6017], ["O", 0.35, 0.9887, 0.8219], ["La", 0.9788, 0.2727, 0.7052], ["La", 0.8545, 0.5788, 0.6228], ["O", 0.0307, 0.1493, 0.9156], ["O", 0.5744, 0.0339, 0.8599], ["O", 0.0005, 0.5119, 0.6027], ["O", 0.1769, 0.7455, 0.8694], ["La", 0.1412, 0.7687, 0.819], ["O", 0.1654, 0.3249, 0.6044], ["N", 0.0006, 0.7768, 0.5939], ["O", 0.8248, 0.9108, 0.8656], ["O", 0.7271, 0.4728, 0.7461], ["O", 0.1611, 0.5546, 0.8224], ["O", 0.428, 0.592, 0.891], ["O", 0.6744, 0.3786, 0.6014], ["La", 0.6975, 0.4329, 0.695], ["O", 0.363, 0.9489, 0.7063], ["N", 0.0473, 0.8446, 0.7204], ["O", 0.9034, 0.6838, 0.8068], ["La", 0.151, 0.7578, 0.6889], ["O", 0.735, 0.0899, 0.9071], ["La", 0.2121, 0.1434, 0.9401], ["La", 0.6071, 0.0055, 0.6974], ["La", 0.7131, 0.5031, 0.9338], ["O", 0.4975, 0.3351, 0.7993], ["O", 0.6977, 0.8626, 0.6051], ["La", 0.9073, 0.7318, 0.8804], ["La", 0.2051, 0.5324, 0.761], ["O", 0.9726, 0.3313, 0.7621], ["O", 0.9643, 0.2603, 0.6585], ["O", 0.4823, 0.4113, 0.7066], ["O", 0.7218, 0.3472, 0.963], ["O", 0.1653, 0.9663, 0.9059], ["N", 0.8071, 0.0275, 0.7189], ["La", 0.5052, 0.4153, 0.8788], ["La", 0.7395, 0.2592, 0.7556], ["N", 0.3214, 0.8168, 0.9739], ["La", 0.1216, 0.466, 0.637], ["La", 0.7216, 0.4575, 0.8159], ["O", 0.896, 0.5739, 0.6664]]}, "definitions": "The barrier for holes is the channel's valence edge less the insulator's, and that for electrons is the insulator's conduction edge less the channel's. By our own rule, the glass's valence edge passes over one filled level for every 20 anions, which in oxides usually puts it 0.2 to 0.7 eV under the highest, and with nitrogen can put it further. Its conduction edge passes over up to as many empty levels that are spread over fewer than ten atoms.", "run_times": ["r²SCAN and HSE06 on the channel's crystal (4 atoms): 11 s on 16 vCPUs (Intel Xeon).", "melt, quench and vibrations of the glass with PET-MAD, 6 runs (92 atoms): 1,346 to 2,414 s each on 4 vCPUs (AMD EPYC).", "r²SCAN relaxation of the glass in the DFT code, 6 runs (92 atoms): 142 to 926 s each on 16 vCPUs (AMD EPYC, Intel Xeon).", "levels of the glass in the DFT code, once with HSE06 and twice with dielectric-dependent PBE0, 6 runs (92 atoms): 283 to 610 s each on 16 vCPUs (AMD EPYC, Intel Xeon).", "melt and quench of the insulator on the channel with PET-MAD, 10 runs (273 atoms): 630 to 2,252 s each on 16 vCPUs (AMD EPYC, Intel Xeon).", "r²SCAN relaxation of the stack in the DFT code, 10 runs (363 atoms): 687 to 2,094 s each on 16 vCPUs (AMD EPYC, Intel Xeon)."]}